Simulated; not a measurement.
{"formula": "Ti6MoNi5", "space_group": "Immm", "property": "orbital make-up of the electronic states", "method": {"name": "r²SCAN, with Löwdin's projections of the states", "program": "our DFT code", "known_error": "In our tests on 61 crystals, our DFT code and VASP agreed within 0.05 eV on a centre and 1 point on a share nine times in ten, but another choice of orbitals often changes a share by 10 to 60% of itself, and typically moves a centre by 0.1 eV, or by 0.3 for an early metal's d and 0.7 for a metal's p."}, "notes": ["Our DFT code projects the states on free atoms' orbitals, made orthogonal by Löwdin's method, and our own script averages over energy, so counts and shares are approximate.", "A shell's centre is the mean energy of the middle 80% of its filled states, over all its element's atoms, and its marks are the means around their 10% and 90% points. Its count includes its share of the bonds, so a formally empty shell has one too.", "Energies are from the Fermi level, and states are counted down to −12 eV, or −17 for Ti 3d and Mo 4d. A shell may have gaps between its marks, so its centre is a mean and needn't be a level. Weight in a distant band can pull a mark far out, and the centre too.", "Densities of states are of both spins, and are converged to about 5%, except beside narrow peaks and in dips. Those at the Fermi level are averaged over about 0.1 eV, so beside a steep edge they take in its tail.", "The rest of the states lies in shells that aren't named, such as most elements' outer s, or in no orbital, as between the atoms. Most metals' empty p shells aren't projected on, so their neighbours' counts and shares take in part of that weight."], "caution": "The crystal's structure or ground state is in some doubt; see the notes after the results.", "values": {"filled_shells": {"Ti 3d": {"electrons_per_atom": 2.9, "centre_eV": -2.24, "lower_mark_eV": -4.1, "upper_mark_eV": -0.3}, "Mo 4d": {"electrons_per_atom": 5.7, "centre_eV": -2.15, "lower_mark_eV": -4.1, "upper_mark_eV": -1.0}, "Ni 3d": {"electrons_per_atom": 8.8, "centre_eV": -2.59, "lower_mark_eV": -3.6, "upper_mark_eV": -1.3}}, "states_at_the_fermi_level_per_eV_per_atom": 1.11, "mean_states_per_eV_per_atom_in_ranges_from_the_fermi_level": {"−1.5 to 0 eV": 0.86, "−0.3 to 0 eV": 0.84, "0 to 0.3 eV": 1.36, "0 to 1.5 eV": 1.22}, "shares_at_the_fermi_level_percent": {"Ti 3d": 58, "Ni 3d": 26, "Mo 4d": 2, "the rest": 13}, "states_at_the_fermi_level_per_eV_per_atom_of_its_element": {"Ti 3d": 1.29, "Mo 4d": 0.33, "Ni 3d": 0.69}}, "structure": {"cell": {"a": 4.288, "b": 5.996, "c": 12.839}, "sites": [["Ti", "4g", 0, 0.2552, 0], ["Ti", "8l", 0, 0.2471, 0.3328], ["Mo", "2b", 0, 0.5, 0.5], ["Ni", "2c", 0.5, 0.5, 0], ["Ni", "4i", 0, 0, 0.1661], ["Ni", "4j", 0.5, 0, 0.3243]], "relaxed_in": "r²SCAN", "starting_structure": "a calculated one from the Alexandria database"}, "ground_state": {"method": "r²SCAN", "program": "our DFT code", "energy_above_hull_meV_per_atom": 45, "magnetic_order": "antiferromagnetic", "kind_of_order_is_decided_in_this_method": false}, "notes_on_the_results": {"notes": ["Within 1.5 eV of the Fermi level the density of states, per eV and atom and averaged over about 0.1 eV, is highest (1.56) at +0.50 eV. It stays above half of that from −0.18 to +0.72 eV. Within 1.5 eV of the Fermi level it is lowest (0.60) at −0.95 eV.", "The remaining notes are on the crystal's structure and ground state.", "The magnetic order is undecided, since the lowest states are too close to rank with confidence. DFT often gives a metal weak moments that the real one lacks, so this one's may not be real."]}, "run_times": {"this_property": ["Our DFT code, r²SCAN single point with density of states (24 atoms, 180 k-points, 1,210-point k-mesh for the density of states, spin-polarised): 4.0 min on 16 vCPUs (AMD EPYC)."]}}